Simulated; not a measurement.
{"formula": "Zr2Si0.5Ir0.5", "space_group": "I4/mcm", "property": "random alloy", "of": {"alloy": "Zr2Si1-xIrx", "x": 0.5}, "method": {"name": "r²SCAN on a special quasirandom cell of 60 atoms, at 0 K and without the entropy of mixing", "program": "The DFT code, and icet 4.0 for the arrangement", "known_error": "We have no test on such alloys, and in our tests on eight alloys of two metals, the mixing energy missed the measured or fitted one by 17 meV per atom on average, and by 48 in Cu–Au."}, "notes": ["The distances are means over each shared site's 10 nearest atoms.", "The formation energy is relative to ω-Zr (lower in r²SCAN than its usual form), fcc Ir and diamond Si."], "values": {"mixing_energy_meV_per_atom": 45.4, "interaction_parameter_eV_per_shared_site": 0.545, "formation_energy_eV_per_atom": -0.734, "density_g_per_cm3": 8.21, "volume_Å3_per_atom": 19.72, "volume_above_vegards_law_percent": -0.8, "mean_nearest_neighbour_distances_Å": {"Zr–Si": 2.82, "Zr–Ir": 2.83, "Si–Si": 2.74, "Si–Ir": 2.71, "Ir–Ir": 2.76}}, "structure": {"cell": {"a": 6.587, "c": 5.455}, "sites": [["Zr", "8h", 0.1617, 0.6617, 0], [{"Si": 0.5, "Ir": 0.5}, "4a", 0, 0, 0.25]], "relaxed_in": "r²SCAN", "starting_structure": "one between the relaxed Zr2Si and Zr2Ir, both begun in the structure of Zr2Si, which is a measured one from the Crystallography Open Database"}, "ground_state": {"method": "r²SCAN", "program": "dft", "energy_above_hull_meV_per_atom": 62}, "notes_on_the_results": {"notes": ["Among measured and predicted phases the hull is of Zr2Ir (Pnma) and Zr2Si (I4/mcm), and lies 17 meV per atom below the end members in this structure, from which the mixing energy is taken.", "The mixing energy takes the end members on the cell's own k-points, and would be 45.4 meV per atom with them on their usual meshes. In our tests on small cells of metals, the k-points left errors of up to 4 meV per atom in the mixing energy.", "Neither end member was found to have moments, and the cell was calculated without spin. Another cell, which was started with parallel spins on Ir, gave a mixing energy of 45.4 meV per atom, at x = 0.5.", "The structure is the supercell's average, in Zr2Si's symmetry, and the atoms lie up to 0.08 Å from its sites. A learned potential took the relaxation's first steps, and DFT finished it."]}, "run_times": {"this_property": ["r²SCAN single point, 6 runs (6 atoms): from 5 s (96 k-points, spin-polarised) to 32 s (1,000 k-points) on 4 vCPUs, summing to 1.8 min.", "r²SCAN relaxation (6 atoms, 7×7×7 k-mesh, 5 steps): 6 s on 4 vCPUs (AMD EPYC).", "r²SCAN relaxation (6 atoms, 768 k-points, 4 steps): 5 s on 16 vCPUs (AMD EPYC).", "r²SCAN single point with band energies (6 atoms, 360 k-points, bands at 216 k-points): 8 s on 4 vCPUs (Intel Xeon).", "The learned potential PET-MAD, first guess at the structure, which DFT may not use (6 atoms): 15 s on 4 vCPUs (AMD EPYC).", "r²SCAN single point, 17 runs: from 6 s (6 atoms, 256 k-points, light settings) to 34 s (6 atoms, 256 k-points, spin-polarised, light settings) on 4 vCPUs (AMD EPYC), summing to 4.5 min.", "r²SCAN single point, 3 runs: from 23 s (6 atoms, 1,000 k-points) to 4.5 min (60 atoms, 100 k-points) on 16 vCPUs (AMD EPYC), summing to 8.5 min.", "r²SCAN relaxation, 4 runs (6 atoms): from 9 s (5×5×5 k-mesh, 3 steps) to 23 s (96 k-points, spin-polarised, 6 steps) on 4 vCPUs (AMD EPYC), summing to 62 s.", "r²SCAN relaxation, 3 runs (60 atoms, 48 k-points, 5 steps): from 4.3 min to 13 min (spin-polarised) on 16 vCPUs (AMD EPYC), summing to 28 min.", "r²SCAN single point with band energies (6 atoms, 7×7×7 k-mesh, bands at 163 k-points): 14 s on 4 vCPUs (AMD EPYC).", "The learned potential PET-OMat, relaxations of the shaken end members, with the choice of their supercell (60 atoms): 25 s on 4 vCPUs (AMD EPYC).", "icet and the learned potential PET-OMat, search for a special quasirandom structure, and its relaxation to start DFT from (60 atoms): 20 s on 4 vCPUs (Intel Xeon).", "Together these used 10 vCPU-hours.", "Its runs, timed or not, include those on its pure end members."]}}